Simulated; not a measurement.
{"formula": "Zr8C3As2N3", "space_group": "P-3m1", "property": "electric field gradients and quadrupole couplings", "method": {"name": "r²SCAN", "program": "dft", "known_error": "In our tests on 74 crystals, 83 quadrupole couplings of various elements lay typically 10% from the measured ones, and within 25% four times in five, though small ones can be far off."}, "notes": ["The gradients are for atoms at rest. Vzz is the tensor's principal value of largest size. A coupling is the size of eQVzz/h, for the isotope's tabulated quadrupole moment Q (Stone, IAEA, INDC(NDS)-0833, 2021). A site's number counts its element's sites in the structure's order."], "caution": "Some of these results are doubtful; see the notes after them.", "values": {"sites": {"Zr1": {"Vzz_1e21_V_per_m2": 1.85, "asymmetry": 0.0, "isotope": "91Zr", "quadrupole_coupling_size_MHz": 7.86, "highest_NQR_line_MHz": 2.36}, "Zr2": {"Vzz_1e21_V_per_m2": null}, "Zr3": {"Vzz_1e21_V_per_m2": 0.41, "asymmetry": 0.0, "isotope": "91Zr", "quadrupole_coupling_size_MHz": 1.73, "highest_NQR_line_MHz": 0.518}, "Zr4": {"Vzz_1e21_V_per_m2": 1.71, "asymmetry": 0.0, "isotope": "91Zr", "quadrupole_coupling_size_MHz": 7.29, "highest_NQR_line_MHz": 2.19}, "C1": {"Vzz_1e21_V_per_m2": 0.58, "asymmetry": 0.0}, "C2": {"Vzz_1e21_V_per_m2": 0.43, "asymmetry": 0.0}, "As": {"Vzz_1e21_V_per_m2": -3.34, "asymmetry": 0.0, "Vzz_axis": "along c", "isotope": "75As", "quadrupole_coupling_size_MHz": 25.1, "highest_NQR_line_MHz": 12.5}, "N1": {"Vzz_1e21_V_per_m2": -1.03, "asymmetry": 0.0, "isotope": "14N", "quadrupole_coupling_size_MHz": 0.509, "highest_NQR_line_MHz": 0.382}, "N2": {"Vzz_1e21_V_per_m2": -0.11, "asymmetry": 0.0, "isotope": "14N", "quadrupole_coupling_size_MHz": 0.054, "highest_NQR_line_MHz": 0.041}}}, "structure": {"cell": {"a": 3.377, "c": 23.161}, "sites": [["Zr", "2c", 0, 0, 0.17], ["Zr", "2c", 0, 0, 0.336], ["Zr", "2d", "1/3", "2/3", 0.0566], ["Zr", "2d", "1/3", "2/3", 0.4429], ["C", "1a", 0, 0, 0], ["C", "2d", "1/3", "2/3", 0.8811], ["As", "2d", "1/3", "2/3", 0.2542], ["N", "1b", 0, 0, 0.5], ["N", "2d", "1/3", "2/3", 0.6104]], "relaxed_in": "r²SCAN", "starting_structure": "a calculated one from the Open Quantum Materials Database"}, "ground_state": {"method": "r²SCAN", "program": "dft", "energy_above_hull_meV_per_atom": 97, "magnetic_order": "none"}, "notes_on_the_results": {"notes": ["In 10²¹ V/m², Vzz comes out as +0.03 (asymmetry 0.00) at Zr2. That isn't given as a value, since it changes much with the k-points.", "By Löwdin's projections, As's p orbital along the axis of Vzz holds 1.33 electrons, and the two across it 1.26 each on average. These counts move charge from anions to cations, so they compare only between sites with like neighbours, and to about 0.03 electron. In our tests an imbalance of under 0.2 electron followed the gradient poorly.", "At Zr1, Zr3, Zr4, C1, C2, N1 and N2, a coarser mesh of k-points may change the gradient by up to a quarter, or by 0.04 × 10²¹ V/m² where it is small."]}, "run_times": {"this_property": ["r²SCAN single point with electric field gradients, 2 runs (16 atoms): 6 s (450 k-points) and 21 s (900 k-points) on 16 vCPUs.", "r²SCAN single point (16 atoms, 450 k-points): 18 s on 16 vCPUs (Intel Xeon).", "Together these used 12 vCPU-minutes."]}}